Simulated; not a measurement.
{"material": "I4/mmm MoSi₂(001) on Pm-3m LiTl(100)", "family": "joints between two conductors", "design": {"substrate": "LiTl", "film": "MoSi2", "fit": 1}, "method": "One abrupt interface between two stoichiometric slabs in vacuum, at 0 K, with the film strained to the substrate. Indices are on the axes of each space group's standard setting. Each crystal was relaxed beforehand in r²SCAN+rVV10 in VASP. The learned potential PET-MAD ranked its faces and endings, and with D3 chose the arrangement, and but for magnetic metals and some other magnets set the film's thinning and inner displacements and each slab's far face, which DFT holds as they are. r²SCAN+rVV10 in our DFT code (PAW, 480 eV, dipole correction) relaxed up to 6 Å on each side of the interface, and the same atoms of each slab alone, for up to three pairs of endings. The values are those of the pair with the highest work of separation less the cost of its two cuts, which is the potential's less what the bare slabs gain in DFT.", "check_against_measurements": {"summary": "The works were compared with published values for 30 pairs. The 6 pairs of solid elements, whose values rest on estimated surface energies, were 0.27 J/m² off (root mean square), but the 24 of a metal on a carbide, nitride or boride, mostly measured as liquid drops and then raised by 28% (the median by which the solid metals' calculated surface energies exceed their liquids' measured surface tensions), were 1.3 J/m² too high on average, and their differences hardly beat predicting none (1.15 against 1.26 J/m²). The work functions of 41 faces, nearly all of elements, were 0.31 eV off, and 0.11 eV too low on average. Works between other compounds, and the distance, are unchecked. About a fifth of the library was added after this comparison: most of its magnets, ordered alloys and semimetals, every crystal of over 24 atoms, and those with Pr, Nd or a noble gas.", "properties": {"work of separation": {"bar": "missed, with an error in a change of 1.18 J/m², against a bar of 0.45 and 1.44 for predicting no change", "least_change_taken_as_resolved": "1.45 J/m²"}, "contact potential": {"bar": "missed, with an error in a change of 0.41 eV, against a bar of 0.30 and 0.82 for predicting no change", "least_change_taken_as_resolved": "0.45 eV"}}}, "warnings": ["Nothing tests how far the two crystals would react in time, or whether this interface could be grown. Other faces, endings or oxygen contents can give very different values."], "substrate": {"formula": "LiTl", "space_group": "Pm-3m", "lattice_lengths_A": [3.43, 3.43, 3.43], "face": "(100)", "cells_in_the_ending": 1, "outer_planes_before_relaxing": "Li, Tl at 1.7 Å", "on_the_relaxed_bare_face": "each element's outermost atom lies at a depth of 0.0 Å for Li and 1.5 Å for Tl", "bare_work_function_eV": 2.75}, "film": {"formula": "MoSi2", "space_group": "I4/mmm", "lattice_lengths_A": [3.198, 3.198, 7.817], "face": "(001)", "cells_in_the_ending": 1, "outer_planes_before_relaxing": "Si, Mo at 1.3 Å, Si at 2.6 Å", "on_the_relaxed_bare_face": "each element's outermost atom lies at a depth of 0.0 Å for Si and 1.2 Å for Mo", "note": "The lattice lengths are the unstrained crystal's, and the bare levels the strained film's.", "bare_work_function_eV": 4.6}, "fit": "9 cells of MoSi₂(001) on 8 of LiTl(100), with [010] along [011], in 94.1 Å² and 145 atoms; the film is strained by +1.1% and +1.1% in the plane and −0.1% along its normal", "values": {"work_of_separation_J_per_m2": 1.65, "shortest_distance_across_A": 2.42, "contact_potential_eV": 1.85}, "standard_errors": {"work_of_separation_J_per_m2": 0.02, "contact_potential_eV": 0.54, "shortest_distance_across_A": 0.13}, "definitions": {"work_of_separation_J_per_m2": "The energy to part the interface into two relaxed slabs, with the film still strained.", "shortest_distance_across_A": "The shortest distance between an atom of the substrate and one of the film.", "contact_potential_eV": "The film's work function less the substrate's, on the bare faces that join.", "standard_errors": "Rough allowances for tied endings, a field in a slab, charge in r²SCAN's bands or a semimetal's gap on the k-mesh. They aren't statistical, and leave out the method's own error."}, "search": ["the learned potential PET-MAD, with D3's dispersion, relaxed 32 placings of 2 pairs of endings, and has a work of separation of 1.74 J/m² for this one", "LiTl ends, before relaxing and in one cell of its face, in Li, Tl at 1.7 Å", "MoSi₂ ends, before relaxing and in one cell of its face, in Si, Mo at 1.3 Å, Si at 2.6 Å"], "other_endings": ["in the same DFT with LiTl ending in Tl, Li at 1.7 Å, which ranks 0.04 J/m² behind: contact potential +0.77 eV and work of separation 1.61 J/m², with a bare work function of 3.82 eV for LiTl and Si–Tl nearest across (its joined cell's furthest atom, of Tl, moved 0.43 Å)", "another pair of endings ties with the first, in this ranking or in the potential's alone, so its values could have come first"], "bonding": "shortest distance across 2.42 Å (Si–Li, the film's atom first); contacts within 1.17 times their covalent radii and 0.7 Å of both atoms' shortest: Si–Li 12.8 per nm² at 2.42–2.68 Å, Mo–Li 4.3 per nm² at 2.87 Å", "structure": {"cell_A": [[6.86, 6.86, 0.0], [-6.86, 6.86, 0.0], [0.0, 0.0, 38.4]], "symbols": "Tl Li Tl Li Tl Li Tl Li Tl Li Tl Li Tl Li Tl Li Tl Li Tl Li Tl Li Tl Li Tl Li Tl Li Tl Li Tl Li Tl Li Tl Li Tl Li Tl Li Tl Li Tl Li Tl Li Tl Li Tl Li Tl Li Tl Li Tl Li Tl Li Tl Li Tl Li Tl Li Si Mo Si Si Mo Si Si Mo Si Si Mo Si Si Mo Si Si Mo Si Si Mo Si Si Mo Si Si Mo Si Si Mo Si Si Mo Si Si Mo Si Si Mo Si Si Mo Si Si Mo Si Si Mo Si Si Mo Si Si Mo Si Si Mo Si Si Mo Si Si Mo Si Si Mo Si Si Mo Si Si Mo Si Si Mo Si Si Mo Si Si Mo Si", "substrate_atoms": 64, "positions_from_the_learned_potential_A": [[-1.72, 5.13, 7.31], [3.43, 10.28, 9.18], [-1.72, 5.14, 10.75], [-3.43, 3.43, 12.46], [-1.71, 5.14, 14.17], [3.37, 10.22, 15.9], [-1.72, 5.15, 17.41], [-3.02, 3.87, 19.39], [-1.72, 8.56, 7.31], [-3.43, 6.85, 9.18], [-1.72, 8.57, 10.75], [-3.43, 6.86, 12.46], [-1.71, 8.57, 14.17], [-3.41, 6.85, 15.83], [-1.58, 8.58, 17.7], [-3.72, 7.14, 18.99], [-5.14, 8.56, 7.31], [0.0, 13.71, 9.18], [1.71, 1.71, 10.75], [0.0, 0.0, 12.46], [1.71, 1.71, 14.17], [6.84, 6.86, 15.85], [-5.14, 8.58, 17.22], [-6.54, 7.13, 19.0], [1.71, 5.13, 7.31], [0.0, 3.43, 9.18], [1.71, 5.14, 10.75], [0.0, 3.43, 12.46], [1.71, 5.14, 14.17], [-0.03, 3.44, 15.85], [1.7, 5.26, 17.66], [0.31, 3.12, 19.02], [1.71, 8.56, 7.31], [0.0, 6.85, 9.18], [1.71, 8.57, 10.75], [0.0, 6.86, 12.46], [1.71, 8.57, 14.17], [0.05, 6.92, 15.89], [1.71, 8.58, 18.5], [-0.41, 6.44, 19.38], [1.71, 11.99, 7.31], [0.0, 10.28, 9.18], [1.71, 12.0, 10.75], [0.0, 10.29, 12.46], [-5.14, 5.14, 14.17], [0.06, 10.22, 15.9], [1.72, 11.87, 17.64], [-0.4, 10.74, 19.39], [-1.72, 11.99, 7.31], [-3.43, 10.28, 9.18], [5.14, 5.14, 10.75], [3.43, 3.43, 12.46], [5.14, 5.14, 14.17], [-3.41, 10.31, 15.84], [5.14, 5.14, 17.4], [3.13, 3.13, 19.01], [5.14, 8.56, 7.31], [3.43, 6.85, 9.18], [5.14, 8.57, 10.75], [3.43, 6.86, 12.46], [5.14, 8.57, 14.17], [3.37, 6.93, 15.9], [5.01, 8.57, 17.73], [3.82, 6.41, 19.39], [1.72, 10.86, 31.09], [-0.57, 10.86, 29.87], [1.72, 10.86, 28.61], [-2.85, 4.0, 27.31], [1.72, 10.86, 26.04], [-0.57, 10.86, 24.77], [1.72, 10.86, 23.48], [-0.54, 10.84, 22.24], [1.72, 10.87, 20.96], [-2.85, 6.29, 31.09], [-5.14, 6.29, 29.87], [-2.85, 6.29, 28.61], [-0.56, 6.29, 27.31], [-2.85, 6.29, 26.04], [-5.14, 6.29, 24.75], [-2.86, 6.3, 23.46], [-5.14, 6.3, 22.18], [-2.73, 6.17, 20.97], [-0.56, 8.57, 31.09], [-2.85, 8.58, 29.87], [-0.56, 8.58, 28.61], [1.72, 8.58, 27.31], [-0.56, 8.58, 26.04], [-2.85, 8.58, 24.75], [-0.56, 8.58, 23.48], [-2.86, 8.58, 22.18], [-0.58, 8.58, 20.96], [4.01, 8.57, 31.09], [1.72, 8.58, 29.87], [4.01, 8.58, 28.61], [-0.56, 1.72, 27.31], [4.01, 8.58, 26.04], [1.72, 8.58, 24.76], [4.01, 8.58, 23.48], [1.72, 8.57, 22.2], [4.04, 8.57, 20.95], [-0.56, 4.0, 31.09], [-2.85, 4.0, 29.87], [-0.56, 4.0, 28.61], [1.72, 4.0, 27.31], [-0.56, 4.0, 26.04], [-2.85, 4.0, 24.77], [-0.55, 3.99, 23.46], [-2.87, 3.98, 22.24], [-0.69, 4.13, 20.96], [1.72, 6.29, 31.09], [-0.57, 6.29, 29.87], [1.72, 6.29, 28.61], [4.01, 6.29, 27.31], [1.72, 6.29, 26.04], [-0.56, 6.29, 24.77], [1.72, 6.29, 23.48], [-0.54, 6.31, 22.24], [1.72, 6.27, 20.96], [-0.56, 13.15, 31.09], [4.01, 6.29, 29.87], [-0.56, 13.15, 28.61], [-5.14, 6.29, 27.31], [-0.56, 13.15, 26.04], [4.01, 6.29, 24.77], [-0.55, 13.16, 23.46], [3.99, 6.31, 22.24], [6.17, 6.17, 20.96], [-5.14, 8.57, 31.09], [-0.57, 1.72, 29.87], [-5.14, 8.58, 28.61], [-2.85, 8.58, 27.31], [-5.14, 8.58, 26.04], [-0.56, 1.72, 24.75], [-5.13, 8.58, 23.44], [-0.56, 1.72, 22.17], [-5.13, 8.57, 20.92], [-2.85, 10.86, 31.09], [1.72, 4.0, 29.87], [-2.85, 10.86, 28.61], [-0.56, 10.86, 27.31], [-2.85, 10.86, 26.04], [1.72, 4.0, 24.75], [-2.86, 10.85, 23.46], [1.72, 3.99, 22.18], [-2.73, 10.98, 20.96]], "relaxed_positions_A": [[-1.72, 5.13, 7.31], [3.43, 10.28, 9.18], [-1.72, 5.14, 10.75], [-3.43, 3.43, 12.46], [-1.71, 5.14, 14.17], [3.37, 10.23, 15.87], [-1.72, 5.15, 17.46], [-3.02, 3.85, 19.47], [-1.72, 8.56, 7.31], [-3.43, 6.85, 9.18], [-1.72, 8.57, 10.75], [-3.43, 6.86, 12.46], [-1.71, 8.57, 14.17], [-3.41, 6.84, 15.81], [-1.6, 8.58, 17.68], [-3.69, 7.12, 19.08], [-5.14, 8.56, 7.31], [0.0, 13.71, 9.18], [1.71, 1.71, 10.75], [0.0, 0.0, 12.46], [1.71, 1.71, 14.17], [6.84, 6.85, 15.81], [-5.14, 8.57, 17.27], [-6.59, 7.12, 19.08], [1.71, 5.13, 7.31], [0.0, 3.43, 9.18], [1.71, 5.14, 10.75], [0.0, 3.43, 12.46], [1.71, 5.14, 14.17], [-0.02, 3.44, 15.81], [1.71, 5.25, 17.68], [0.27, 3.16, 19.09], [1.71, 8.56, 7.31], [0.0, 6.85, 9.18], [1.71, 8.57, 10.75], [0.0, 6.86, 12.46], [1.71, 8.57, 14.17], [0.06, 6.92, 15.87], [1.71, 8.58, 18.48], [-0.41, 6.45, 19.47], [1.71, 11.99, 7.31], [0.0, 10.28, 9.18], [1.71, 12.0, 10.75], [0.0, 10.29, 12.46], [-5.14, 5.14, 14.17], [0.06, 10.23, 15.87], [1.72, 11.9, 17.67], [-0.4, 10.71, 19.47], [-1.72, 11.99, 7.31], [-3.43, 10.28, 9.18], [5.14, 5.14, 10.75], [3.43, 3.43, 12.46], [5.14, 5.14, 14.17], [-3.41, 10.31, 15.81], [5.14, 5.14, 17.46], [3.17, 3.16, 19.09], [5.14, 8.56, 7.31], [3.43, 6.85, 9.18], [5.14, 8.57, 10.75], [3.43, 6.86, 12.46], [5.14, 8.57, 14.17], [3.37, 6.92, 15.88], [5.03, 8.57, 17.7], [3.83, 6.44, 19.47], [1.72, 10.86, 31.21], [-0.57, 10.86, 29.99], [1.72, 10.86, 28.73], [-2.85, 4.0, 27.43], [1.72, 10.86, 26.16], [-0.57, 10.87, 24.88], [1.72, 10.86, 23.58], [-0.54, 10.84, 22.33], [1.72, 10.86, 21.08], [-2.85, 6.29, 31.21], [-5.14, 6.29, 29.99], [-2.85, 6.29, 28.73], [-0.56, 6.29, 27.43], [-2.85, 6.29, 26.16], [-5.14, 6.29, 24.85], [-2.88, 6.32, 23.55], [-5.14, 6.28, 22.25], [-2.71, 6.15, 21.07], [-0.56, 8.57, 31.21], [-2.85, 8.57, 29.99], [-0.56, 8.57, 28.73], [1.72, 8.58, 27.43], [-0.56, 8.58, 26.16], [-2.85, 8.58, 24.85], [-0.56, 8.58, 23.58], [-2.85, 8.58, 22.25], [-0.57, 8.58, 21.08], [4.01, 8.57, 31.21], [1.72, 8.57, 29.99], [4.01, 8.57, 28.73], [-0.56, 1.72, 27.43], [4.01, 8.58, 26.16], [1.72, 8.58, 24.88], [4.0, 8.58, 23.58], [1.72, 8.58, 22.31], [4.01, 8.58, 21.07], [-0.56, 4.0, 31.21], [-2.85, 4.0, 29.99], [-0.56, 4.0, 28.73], [1.72, 4.0, 27.43], [-0.56, 4.0, 26.16], [-2.84, 4.01, 24.88], [-0.54, 3.97, 23.55], [-2.88, 3.98, 22.33], [-0.71, 4.15, 21.07], [1.72, 6.29, 31.21], [-0.57, 6.29, 29.99], [1.72, 6.29, 28.73], [4.01, 6.29, 27.43], [1.72, 6.29, 26.16], [-0.57, 6.28, 24.88], [1.72, 6.29, 23.58], [-0.54, 6.32, 22.33], [1.72, 6.29, 21.08], [-0.56, 13.15, 31.21], [4.01, 6.29, 29.99], [-0.56, 13.15, 28.73], [-5.14, 6.29, 27.43], [-0.56, 13.15, 26.16], [4.02, 6.28, 24.88], [-0.54, 13.18, 23.55], [3.98, 6.31, 22.33], [6.15, 6.15, 21.07], [-5.14, 8.57, 31.21], [-0.57, 1.71, 29.99], [-5.14, 8.57, 28.73], [-2.85, 8.58, 27.43], [-5.14, 8.58, 26.16], [-0.56, 1.72, 24.85], [-5.14, 8.58, 23.53], [-0.57, 1.72, 22.25], [-5.14, 8.57, 21.03], [-2.85, 10.86, 31.21], [1.72, 4.0, 29.99], [-2.85, 10.86, 28.73], [-0.56, 10.86, 27.43], [-2.85, 10.86, 26.16], [1.72, 4.0, 24.85], [-2.88, 10.83, 23.55], [1.72, 4.01, 22.25], [-2.71, 11.01, 21.07]], "largest_force_eV_per_A": 0.027}, "run_times": ["structure search with the learned potential PET-MAD and D3 (145 atoms): 231 s on 16 vCPUs (AMD EPYC).", "r²SCAN+rVV10 relaxation of a slab in our DFT code, 5 runs (64 to 145 atoms): 18 to 164 s each on 16 vCPUs (AMD EPYC).", "r²SCAN+rVV10 single point of a slab in our DFT code, 5 runs (64 to 145 atoms): 26 to 252 s each on 16 vCPUs (AMD EPYC)."]}